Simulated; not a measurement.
{"formula": "C15H14O7", "space_group": "P2_1", "property": "effective masses", "method": {"name": "r²SCAN+rVV10 without spin–orbit coupling or phonons, as the bare bands' conductivity masses, averaged over each edge's carriers at 300 K", "program": "The DFT code and BoltzTraP2 26.3.1"}, "notes": ["A carrier's mass is the harmonic mean over directions.", "The distance to the next band is the least at one k-point, among the states within 0.1 eV of the edge.", "A density-of-states mass gives the effective density of states at 300 K, and can lie under the conductivity mass where a band isn't parabolic.", "Values are capped at 50 mₑ. A heavier mass is only rough, and the interpolation's noise can make it far too light.", "Coordinates of k are in the reciprocal axes of the conventional cell.", "The remaining notes are on the crystal's structure and ground state.", "In a crystal of molecules, the gap in r²SCAN+rVV10 was typically 35 to 45% narrower than by G₀W₀ in our tests."], "structure": {"cell": {"a": 9.043, "b": 6.422, "c": 11.394, "beta": 95.44}, "sites": [["C", "2a", 0.0008, -0.019, 0.0992], ["C", "2a", 0.0488, 0.2996, 0.5383], ["C", "2a", 0.0744, 0.3047, 0.1819], ["C", "2a", 0.1675, 0.7255, 0.3707], ["C", "2a", 0.2048, 0.4383, 0.2098], ["C", "2a", 0.2393, 0.5974, 0.2857], ["C", "2a", 0.3033, 0.1637, 0.7822], ["C", "2a", 0.3423, 0.9777, 0.7121], ["C", "2a", 0.3504, 0.9068, 0.9191], ["C", "2a", 0.3581, 0.4275, 0.1678], ["C", "2a", 0.3788, 0.8067, 0.8047], ["C", "2a", 0.3988, 0.607, 0.2603], ["C", "2a", 0.4583, 0.246, 0.2121], ["C", "2a", 0.4642, 0.27, 0.347], ["C", "2a", 0.4868, 0, 0.6503], ["H", "2a", -0.0222, 0.314, 0.4561], ["H", "2a", 0.0436, 0.4259, 0.8209], ["H", "2a", 0.0759, 0.4532, 0.5746], ["H", "2a", 0.0546, 0.8559, 0.0553], ["H", "2a", 0.0901, 0.5487, 0.9585], ["H", "2a", 0.1497, 0.2144, 0.5251], ["H", "2a", 0.2487, 0.94, 0.6482], ["H", "2a", 0.3079, 0.6699, 0.7928], ["H", "2a", 0.3578, 0.2415, 0.3817], ["H", "2a", 0.3627, 0.4663, 0.075], ["H", "2a", 0.4249, 0.0955, 0.1746], ["H", "2a", 0.4353, 0.7563, 0.228], ["H", "2a", 0.4521, 0.6692, 0.6071], ["H", "2a", 0.4702, 0.0741, 0.5643], ["O", "2a", 0.0243, 0.6804, 0.3769], ["O", "2a", 0.0518, 0.8403, 0.796], ["O", "2a", 0.1157, 0.1327, 0.1272], ["O", "2a", 0.2351, 0.86, 0.4289], ["O", "2a", 0.2737, 0.3374, 0.7494], ["O", "2a", 0.3099, 0.1146, 0.9006], ["O", "2a", 0.3573, 0.835, 0.0163]], "relaxed_in": "r²SCAN+rVV10", "starting_structure": "a measured one from the Crystallography Open Database"}, "values": {"electron_mass_mₑ": 22, "electron_masses_by_direction_mₑ": {"along b": 7.5, "at 16° from [101]": "over 50", "at 3° from [10−1]": "over 50"}, "electron_density_of_states_mass_mₑ": 19, "effective_density_of_conduction_states_at_300_K_per_cm3": 2.1e+21, "conduction_bottom_at": "near k = (0.5, 0.42, 0)", "distance_to_the_next_conduction_band_eV": 0.0, "hole_mass_mₑ": 15, "hole_masses_by_direction_mₑ": {"along b": 7.2, "at 2° from a": 24, "at 2° from the normal to the ab plane": "over 50"}, "hole_density_of_states_mass_mₑ": 13, "effective_density_of_valence_states_at_300_K_per_cm3": 1.2e+21, "valence_top_at": "near k = (0.5, 0.42, 0)", "distance_to_the_next_valence_band_eV": 0.0}, "ground_state": {"method": "r²SCAN+rVV10", "program": "dft", "energy_above_hull_meV_per_atom": 265, "magnetic_order": "none"}, "notes_on_the_results": {"notes": ["Electrons, whose edge lies at a point near k = (0.5, 0.42, 0): 7.54 mₑ along b, 190 at 16° from [101] and 690 at 3° from [10−1], with a harmonic mean of 21.5. Their density-of-states mass, with all bands and valleys, is 18.9 mₑ. At the edge's own wavevector, the next band lies 0.02 eV higher. Among the states within 0.1 eV of the edge, that vertical distance falls to zero.", "Holes, whose edge lies at a point near k = (0.5, 0.42, 0): 7.21 mₑ along b, 23.5 at 2° from a and 76 at 2° from the normal to the ab plane, with a harmonic mean of 15.4. Their density-of-states mass, with all bands and valleys, is 12.9 mₑ. At the edge's own wavevector, the next band lies 0.02 eV lower. Among the states within 0.1 eV of the edge, that vertical distance falls to zero.", "The remaining notes are on the crystal's structure and ground state.", "Its volume ends 5% smaller than in the measured structure from which it began. The calculation leaves out thermal and zero-point expansion."], "on_the_method": {"known_error": "We have no test on crystals of molecules or on bands as narrow as its electrons' and holes', whose masses depend strongly on the functional, and whose real carriers often hop as small polarons."}}, "run_times": {"this_property": ["r²SCAN+rVV10 single point with band energies, 6 runs (72 atoms, 18 k-points): from 10 s (bands at 2 k-points) to 2.1 min (bands at 320 k-points) on 16 vCPUs (AMD EPYC), summing to 6.3 min.", "BoltzTraP2, band interpolation and Boltzmann transport (72 atoms, 10 bands, 168 irreducible k-points): 3 s on 4 vCPUs (Intel Xeon).", "Together these used 1.7 vCPU-hours."]}}